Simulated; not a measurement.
{"formula": "YSe3", "space_group": "Cmcm", "property": "relaxed structure and formation energy", "method": {"name": "r²SCAN+rVV10", "program": "dft", "known_error": "On layered crystals in our tests, it missed measured formation enthalpies by 0.08 eV per atom and volumes by 1.9% on average. Its competing phases and elements may have used any of our builds. Put on one zero, their energies agreed within 0.13 meV per atom in nine of ten, but about one magnetic run in fifty ended in another state."}, "notes": ["A learned potential took the relaxation's first steps, and DFT finished it. No distortion of lower symmetry was looked for, except any that an order of spins or orbitals brings, so the crystal may be unstable against one.", "The hull is built from a list of measured and predicted phases of these elements, in the same method. Most of those were relaxed by a learned potential and then loosely by DFT, which in a few left the potential's cell as it was.", "In our tests the cohesive energies of 22 transition metals missed by 0.4 eV per atom on average, and a compound carries its elements' errors in proportion.", "The states at the Fermi level are averaged over about 0.1 eV.", "A label such as Se1 counts that element's sites, in the structure's order.", "The formation energy is relative to hcp Y (ferromagnetic in r²SCAN+rVV10, unlike the real metal; the moments lower that metal by about 40 meV per Y atom) and trigonal Se.", "Our list of phases has no other structure of this formula, so none was compared."], "values": {"formation_energy_eV_per_atom": -1.375, "energy_above_hull_meV_per_atom": 17, "cohesive_energy_eV_per_atom": 4.49, "band_gap_eV": 0.0, "states_at_fermi_level_per_eV_per_atom": 0.18, "unenhanced_sommerfeld_coefficient_mJ_per_K2_per_mol_of_atoms": 0.42, "density_g_per_cm3": 5.86, "volume_Å3_per_atom": 23.07, "magnetic_order": "none", "dimensions_of_bonding": 2, "is_polar": false, "nearest_neighbours_Å": {"Se–Se": 2.75, "Y–Se": 2.88}, "neighbours": {"Y": "9 Se at 2.88 to 3.08 Å", "Se1": "5 Y (4 at 2.88 and 1 at 3.02 Å)", "Se2": "4 Se at 2.75 Å and 2 Y at 3.07 Å", "Se3": "4 Se at 2.75 Å and 2 Y at 3.08 Å"}, "shortest_distances_of_other_pairs_Å": {"Y–Y": 3.89}, "lowest_mixture_of_other_formulas": [{"formula": "Y8Se15", "space_group": "Amm2", "share_of_atoms": 0.719, "formation_energy_eV_per_atom": -1.936, "structure_is_by_analogy": true}, {"formula": "Se", "share_of_atoms": 0.281}], "energy_above_that_mixture_meV_per_atom": 17}, "structure": {"cell": {"a": 3.893, "b": 24.321, "c": 3.898}, "sites": [["Y", "4c", 0, 0.1702, 0.25], ["Se", "4c", 0, 0.2945, 0.25], ["Se", "4c", 0, 0.5726, 0.25], ["Se", "4c", 0, 0.9276, 0.25]], "relaxed_in": "r²SCAN+rVV10", "before_relaxation": {"source": "a calculated one from the Open Quantum Materials Database", "space_group": "Cmcm", "cell": {"a": 3.916, "b": 25.598, "c": 3.916}, "sites": [["Y", "4c", 0, 0.1737, 0.25], ["Se", "4c", 0, 0.2922, 0.25], ["Se", "4c", 0, 0.5808, 0.25], ["Se", "4c", 0, 0.9192, 0.25]]}}, "notes_on_the_results": {"notes": ["Through its 9 Se, Y shares faces with 4 Y, edges with 4 Y, and corners with 4 Y.", "The strongest bonds, judged by their lengths, form layers, and the shortest contact between those is Se–Se at 4.03 Å.", "No lower state came from starting with parallel spins."]}, "run_times": {"relaxation_and_ground_state": ["The learned potential PET-MAD, first guess at the structure, which DFT may not use (8 atoms): 12 s on 4 vCPUs (AMD EPYC).", "r²SCAN+rVV10 single point, 2 runs (8 atoms): 12 s (243 k-points, light settings) and 15 s (42 k-points, spin-polarised) on 4 vCPUs (AMD EPYC).", "r²SCAN+rVV10 single point, 2 runs (8 atoms, 243 k-points, spin-polarised, light settings): 9 to 10 s each on 16 vCPUs (AMD EPYC).", "r²SCAN+rVV10 relaxation, 2 runs (8 atoms): 15 s (196 k-points, 7 steps) and 22 s (640 k-points, 6 steps) on 16 vCPUs (AMD EPYC).", "r²SCAN+rVV10 single point with band energies (8 atoms, 240 k-points, bands at 270 k-points): 14 s on 16 vCPUs (AMD EPYC).", "Together these used 21 vCPU-minutes."]}}